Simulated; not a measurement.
{"formula": "Ti2Cu2In", "space_group": "P4/mbm", "property": "electric field gradients and quadrupole couplings", "method": {"name": "r²SCAN", "program": "dft", "known_error": "In our tests on 74 crystals, none a known magnet or with a U, 83 quadrupole couplings lay typically 10% from the measured ones, but small ones can be far off, and in four salts with nearly degenerate d orbitals Fe's Mössbauer splittings were mostly 1.6 to 3 times too large."}, "notes": ["The gradients are for atoms at rest. Vzz is the tensor's principal value of largest size. A coupling is the size of eQVzz/h, for the isotope's tabulated quadrupole moment Q (Stone, IAEA, INDC(NDS)-0833, 2021).", "Spin–orbit coupling is left out, which can move the gradients at and beside In. In our tests it moved some heavy elements' by next to nothing, and Bi's in Bi₂Se₃ by over half.", "The remaining notes are on the crystal's structure and ground state.", "r²SCAN can give a metal moments that are too large, or that the real one lacks, and can choose the wrong order."], "caution": "Some of these results are doubtful; see the notes after them.", "values": {"sites": {"Ti": {"Vzz_1e21_V_per_m2": 4.58, "asymmetry": 0.08, "isotope": "49Ti", "quadrupole_coupling_size_MHz": 27.4, "highest_NQR_line_MHz": 5.86}, "Cu": {"Vzz_1e21_V_per_m2": 2.57, "asymmetry": 0.18, "Vzz_axis": "at right angles to c", "isotope": "63Cu", "quadrupole_coupling_size_MHz": 13.6, "highest_NQR_line_MHz": 6.86}, "In": {"Vzz_1e21_V_per_m2": 9.34, "asymmetry": 0.01, "isotope": "115In", "quadrupole_coupling_size_MHz": 174, "highest_NQR_line_MHz": 29.1}}}, "structure": {"cell": {"a": 7.007, "c": 3.175}, "sites": [["Ti", "4g", 0.1665, 0.6665, 0], ["Cu", "4h", 0.3751, 0.8751, 0.5], ["In", "2b", 0, 0, 0.5]], "relaxed_in": "r²SCAN", "starting_structure": "a calculated one from the Alexandria database"}, "ground_state": {"method": "r²SCAN", "program": "dft", "energy_above_hull_meV_per_atom": 34, "magnetic_order": "antiferromagnetic"}, "notes_on_the_results": {"notes": ["By Löwdin's projections, Cu's d orbitals hold 9.65 electrons, and dxy + dx²−y² − (dxz + dyz)/2 − dz² is +0.01, with z along the axis of Vzz. These counts move charge from anions to cations, so they compare only between sites with like neighbours, and to about 0.03 electron. A positive imbalance makes Vzz more positive, but uneven p orbitals, which aren't counted, often outweigh it.", "At Ti and In, a coarser mesh of k-points may change the gradient by up to a quarter, or by 0.04 × 10²¹ V/m² where it is small.", "The gradients are those of the magnetic state, whose order, uneven filling of the orbitals or slight distortion can give a site a gradient or an asymmetry that the structure's symmetry forbids. Where it makes a site's atoms differ, the largest is given. Vzz runs from +2.11 to +2.57 at Cu and from +4.40 to +4.58 at Ti. An NQR line leaves out the hyperfine field of that order, which would split it.", "The remaining notes are on the crystal's structure and ground state.", "The crystal lies 34 meV per atom above another structure of this formula, one built by analogy with a form of Zr₂Cu₂In, in space group P4_2/mnm."]}, "run_times": {"this_property": ["r²SCAN single point with electric field gradients, 2 runs (20 atoms, spin-polarised): 84 s (288 k-points) and 2.8 min (600 k-points) on 16 vCPUs (AMD EPYC).", "r²SCAN single point (20 atoms, 288 k-points, spin-polarised): 4.8 min on 16 vCPUs (Intel Xeon).", "Together these used 2.4 vCPU-hours."]}}